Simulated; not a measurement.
{"formula": "Fe3SnGe2", "space_group": "P6/mmm", "property": "pair of antisites", "of": {"defect": "Ge and Sn on each other's sites", "charge": 0}, "method": {"name": "r²SCAN supercell, relaxed in a fixed cell", "program": "dft", "known_error": "It wasn't checked against measurement; in our tests larger cells changed it by up to 0.52 eV, and may change it by more where the two atoms aren't neighbours or leave their sites."}, "notes": ["Two nearby atoms of unlike elements, from among Fe, Ge and Sn, were exchanged in an antiferromagnetic supercell of 48 atoms that repeats every 9.6 Å, and all atoms were relaxed in the fixed cell.", "The values leave out spin–orbit coupling.", "The remaining notes are on the crystal's structure and ground state.", "r²SCAN puts the magnetic metals Cr, Fe and Co too low in energy beside many of their compounds, so one that has been made can seem unstable, most of all where that element is among its competing phases. r²SCAN puts grey tin, the reference for Sn, about 0.1 eV per atom too far below white tin, the metal (against the real difference in Mehl et al., arXiv:2010.07168). So a metal's formation energy can be about 0.1 eV too high for each Sn atom, as our fit to measured intermetallics also finds, with a wide scatter. That changes its energy above the hull only where elemental Sn is a competing phase.", "r²SCAN can give a metal moments that are too large, or that the real one lacks, and can choose the wrong order."], "structure": {"cell": {"a": 5.203, "c": 4.011}, "sites": [["Fe", "3f", 0.5, 0, 0], ["Sn", "1a", 0, 0, 0], ["Ge", "2d", "1/3", "2/3", 0.5]], "relaxed_in": "r²SCAN", "starting_structure": "a calculated one from the Open Quantum Materials Database"}, "values": {"energy_to_exchange_two_nearby_atoms_eV": 0.22}, "ground_state": {"method": "r²SCAN", "program": "dft", "energy_above_hull_meV_per_atom": 95, "magnetic_order": "antiferromagnetic"}, "notes_on_the_results": {"notes": ["The cheapest pair is Ge–Sn (3.61 Å), whose exchange takes 0.22 eV.", "The mean distance to the atoms that were nearest to each site goes from 2.51 to 2.60 Å with Sn on Ge's site (6 Fe) and from 2.60 to 2.52 Å with Ge on Sn's site (6 Fe).", "It has a net moment of 0.20 μB.", "A learned potential (PET-OMat) gave DFT its first guess, and found no other low minimum by pushing the atoms around this pair, leaving aside any in which it goes back. Further pairs were relaxed only with that potential, which puts Fe–Ge (2.51 Å) and Fe–Sn (2.60 Å) higher, though it can misrank them."]}, "run_times": {"this_property": ["The learned potential PET-OMat, relaxations of a supercell with an antisite pair (48 atoms, 3 defect positions): 54 s on 16 vCPUs (AMD EPYC).", "r²SCAN relaxation in a fixed cell, 2 runs (48 atoms, 3×3×3 k-mesh, spin-polarised, 4 steps): 96 s to 1.7 min each on 16 vCPUs (Intel Xeon).", "r²SCAN single point, 2 runs (spin-polarised): 48 s (12 atoms, 864 k-points) and 5.2 min (48 atoms, 6×6×6 k-mesh) on 16 vCPUs (Intel Xeon).", "r²SCAN single point (12 atoms, 108 k-points, spin-polarised): 15 s on 4 vCPUs (Intel Xeon).", "Together these used 2.7 vCPU-hours.", "Its runs, timed or not, include those on the perfect crystal."]}}